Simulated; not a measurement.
{"material": "amorphous Hf₉₁Sc₉ oxynitride with 29% N", "nominal_atomic_percent": {"Hf": 33.61, "N": 18.29, "O": 44.78, "Sc": 3.32}, "how_its_cells_were_made": "The learned potential PET-MAD-S 1.6 cooled 6 melts of about 102 atoms (starting temperature 4400 to 4500 K) at 96 to 300 K/ps, with its pressure corrected to DFT's, to 45% of their starting temperature, and then to 300 K in a few ps. VASP, in r²SCAN+rVV10 without spin, then relaxed each glass's atoms and volume at 0 K. Springs kept the hot anions from pairing. So fast a quench leaves more disorder than a real glass has, and the composition may really crystallise or unmix.", "cell": "Number 3 of 6. One cell's values scatter about the glass's.", "atoms_in_the_cell": {"Hf": 35, "N": 19, "O": 46, "Sc": 3}, "structure": {"method": "A learned potential's quench, last relaxed in r²SCAN+rVV10 by our DFT code.", "cubic_cell_side_angstrom": 10.89, "positions_angstrom": {"Hf": [[1.35, 10.44, 7.45], [9.36, 6.42, 8.55], [3.78, 8.96, 1.73], [3.41, 3.85, 3.31], [1.76, 6.67, 3.3], [6.14, 3.94, 7.93], [3.17, 4.7, 8.64], [5.16, 0.97, 2.44], [6.9, 9.78, 0.4], [7.11, 6.8, 6.08], [7.12, 1.77, 10.17], [7.7, 9.04, 3.42], [2.02, 9.91, 4.37], [10.03, 10.78, 10.73], [0.49, 4.86, 0.4], [1.14, 2.22, 8.78], [9.41, 6.09, 3.86], [3.32, 1.86, 6.33], [5.22, 4.04, 0.71], [6.95, 1.04, 5.37], [1.47, 7.94, 9.64], [6.22, 4.07, 4.72], [5.77, 6.63, 2.64], [10.39, 8.32, 5.91], [2.02, 1.41, 1.56], [8.98, 3.74, 6.53], [8.17, 5.35, 0.91], [9.14, 0.8, 7.89], [1.2, 5.19, 6.21], [8.33, 2.37, 2.04], [10.27, 0.52, 4.81], [4.92, 6.9, 10.2], [10.72, 8.96, 2.04], [0.19, 3.42, 3.18], [3.73, 10.61, 9.68]], "N": [[3.46, 8.47, 10.71], [9.48, 4.38, 2.24], [8.7, 7.81, 4.86], [2.3, 6.24, 7.69], [2.72, 9.19, 8.39], [6.12, 6.02, 0.66], [4.04, 2.52, 1.71], [2.72, 0.98, 8.08], [6.79, 2.9, 6.28], [1.6, 0.65, 5.55], [10.86, 9.57, 4.09], [8.22, 10.61, 9.66], [7.27, 3.5, 0.7], [0.36, 6.68, 4.92], [9.6, 5.63, 10.4], [0.07, 0.39, 9.01], [8.05, 5.07, 5.01], [8.69, 9.46, 1.56], [5.28, 4.68, 2.9]], "O": [[5.96, 8.65, 1.93], [6.8, 2.19, 3.51], [6.19, 7.78, 4.42], [10.61, 3.97, 5.06], [5.56, 3.05, 9.75], [9.15, 1.65, 0.36], [3.27, 10.86, 2.85], [4.26, 3.39, 7.51], [7.93, 6.74, 2.52], [2.59, 5.27, 4.66], [10.8, 6.94, 2.32], [6.87, 0.86, 1.24], [5.48, 8.36, 7.0], [4.31, 2.89, 4.76], [6.38, 8.34, 9.96], [8.97, 1.73, 5.9], [0.72, 2.85, 1.11], [1.9, 8.65, 2.57], [1.92, 2.41, 3.44], [0.51, 0.03, 1.57], [1.53, 8.84, 6.12], [0.2, 8.92, 10.85], [8.12, 7.82, 7.62], [5.69, 0.13, 9.39], [4.87, 0.52, 5.95], [8.4, 10.69, 4.35], [1.53, 6.39, 10.78], [4.77, 10.58, 0.84], [10.8, 7.85, 8.15], [5.6, 5.44, 6.02], [6.06, 10.49, 3.82], [2.49, 0.99, 10.59], [9.95, 1.79, 3.25], [10.33, 2.56, 7.78], [1.51, 3.94, 9.74], [3.55, 8.61, 4.84], [7.81, 5.2, 7.74], [1.87, 3.44, 7.13], [10.31, 5.24, 7.3], [10.17, 10.33, 6.65], [3.8, 5.11, 10.61], [1.6, 4.9, 2.33], [7.9, 2.48, 8.51], [5.08, 5.75, 8.57], [3.8, 7.04, 2.5], [7.44, 10.75, 6.94]], "Sc": [[6.86, 9.39, 8.26], [3.27, 7.87, 6.91], [5.2, 9.45, 5.34]]}}, "density": {"method": "The volume that VASP's r²SCAN+rVV10 gave after the learned potential's quench.", "known_error": "It was 4% from the measured density (root mean square) in 45 oxide glasses and dense films.", "g_per_cm3": 9.49}, "thermal_conductivity": {"method": "Calculated by the harmonic theory of Allen and Feldman, in r²SCAN+rVV10 without spin, by our plane-wave PAW DFT code. That relaxed the cell's atoms again at its volume, to 0.003 eV/Å, and found its force constants by perturbation theory, at 500 eV and Γ. They were interpolated to 4×4×4 wavevectors, with the long-ranged forces of the Born charges. A mode's diffusivity sums its couplings to the others by the heat flux, and we gave that sum's delta function a Gaussian's standard deviation of 1.1 meV, which is four spacings of the lower half of the modes. The modes have Bose–Einstein statistics, and the structure is frozen at every temperature. Anharmonicity, the long free paths of sound waves, any electrons' heat and a film's interfaces are left out.", "known_error": "It usually reads low, and it failed its check on films. For about 55 bulk oxide glasses at room temperature, it gave a median 0.8 of the measured value, and 0.65 to 1.1 for eight in ten. About a quarter of those were measured as diffusivities, which we multiplied by our own heat capacities. For 19 oxide and nitride films the median was 0.8 too, but that range was 0.5 to 1.6, and it predicted the changes between one laboratory's films no better than assuming none. In–Zn and In–Ga–Zn oxides read 0.45 to 0.75, and no oxide of Hf or Zr could be checked. Other temperatures are nearly unchecked, and the cold values can be much lower still, as Si₃N₄'s was at 100 K.", "at_300_k_w_per_m_k": 0.843, "along_x_y_and_z_at_300_k_w_per_m_k": [0.869, 0.828, 0.831], "by_temperature_w_per_m_k": {"100 K": 0.411, "150 K": 0.566, "200 K": 0.687, "250 K": 0.777, "300 K": 0.843, "400 K": 0.926, "500 K": 0.972, "600 K": 1.0}}, "dielectric_response": {"method": "Perturbation theory in r²SCAN+rVV10 by our DFT code, on a shifted 2×2×2 mesh, with the ions' part from the harmonic modes at Γ. One soft mode can dominate that part in a cell.", "known_error": "These weren't themselves checked against measurements. In 356 oxide cells both constants were a median 2% above those of a method in VASP, whose static constant erred by about 25% against measured oxides. That one was 1.6 to 1.8 times too high for five of nine films with much La or Zr, and only 0.4 to 0.6 of the four highest measured constants, those of Nb₂O₅, SrTa₂O₆, LaLuO₃ and a bismuth borate.", "electronic_dielectric_constant": 5.34, "static_dielectric_constant": 22.8, "mean_born_charges_e": {"Hf": 4.91, "N": -3.21, "O": -2.66, "Sc": 3.84}}, "notes_on_the_results": {"remarks": ["1 of the 6 melts showed Bragg peaks at first, and ended amorphous only when cooled again, faster."]}, "run_times": ["r²SCAN+rVV10 relaxation, perturbation theory with a field and Allen–Feldman sums in our DFT code (103 atoms): 1,192 s on 16 vCPUs (AMD EPYC)."]}